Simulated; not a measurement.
{"formula": "LuPdGa2", "space_group": "Cmcm", "property": "optical response and colour of a metal", "method": {"name": "r²SCAN", "program": "dft", "known_error": "In our tests on 21 metals, its reflectance near 633 nm missed the measured one by 4 percentage points in the median, but by 19 to 28 in copper, TiN and AuAl₂, and in an earlier test by 38 in VN."}, "notes": ["The spectrum is that of independent particles, without local fields or spin–orbit coupling. The free electrons' damping isn't calculated, but taken as 0.1 eV. The transitions between bands are smeared by 0.1 eV, and their lifetimes, which would smooth peaks and dips, are left out.", "A reflectance is a flat surface's at normal incidence, and the colour is that of its mirror reflection in daylight. They and ε are means over polarisations. The film is free-standing and has that mean ε, and the sunlight is AM1.5G. The sphere is far smaller than the wavelength, and a value for a range is a mean over photon energy.", "The lowest plasmon is taken as the first energy at which ε₁ rises through zero with an ε₂ under 2, or under 5 if that zero is sharp. The strongest peak of energy loss can lie far higher. Over 8 eV ε₁ often grazes zero, so the plasmon can be many eV wide, and another zero could have counted. Its energy hasn't been tested against measurement."], "structure": {"cell": {"a": 4.34, "b": 9.961, "c": 6.525}, "sites": [["Lu", "4c", 0, 0.0862, 0.25], ["Pd", "4c", 0, 0.798, 0.25], ["Ga", "8f", 0, 0.3725, 0.0529]], "relaxed_in": "r²SCAN", "starting_structure": "a calculated one from the Materials Project"}, "values": {"unscreened_plasma_energy_of_free_electrons_eV": 4.7, "least_unscreened_plasma_energy_over_polarisations_eV": 4.56, "polarisation_of_plasmon_and_onset": "none, as they are those of the mean ε", "lowest_plasmon_eV": 14.42, "interband_onset_eV": null, "reflectance_percent": {"450 nm": 49, "550 nm": 54, "633 nm": 55, "650 nm": 55}, "permittivity_at_633_nm": {"ε1": -2.8, "ε2": 19}, "interband_ε2": {"0.5 eV": 39, "0.75 eV": 26, "1 eV": 26, "1.25 eV": 30, "1.5 eV": 25, "2 eV": 18, "3 eV": 11, "5 eV": 9.7}, "plasmonic_quality_−ε1/ε2_at_633_nm": 0.15, "colour_CIELAB": {"L*": 79, "a*": -2, "b*": 5, "C*": 5}, "sunlight_absorbed_by_an_opaque_piece_percent": 42, "daylight_through_a_10_nm_film_percent": 25, "width_of_hyperbolic_range_eV": 0.0, "absorption_of_a_small_sphere_in_water_um2_per_um3": {"400 to 700 nm": 17, "700 to 1350 nm": 5.6}, "mean_interband_ε2_from_800_to_2500_nm": 28}, "ground_state": {"method": "r²SCAN", "program": "dft", "energy_above_hull_meV_per_atom": 0, "magnetic_order": "none"}, "notes_on_the_results": {"notes": ["The free electrons' plasma energy is 4.70 eV (5.0 along a, 4.6 along b and 4.6 along c). The mean ε₁ first rises through zero at 1.01 eV, but with an ε₂ of 28 that is too damped to count as a plasmon. The lowest zero that is sharp, or has little loss, is the plasmon at 14.42 eV.", "Up to 8 eV, the mean ε₂ of the transitions between bands has a local peak of 30 at 1.2 eV. It is already over 1 at 0.3 eV, the lowest energy that is looked at, so no onset is given. A clear window, in which it stays under 1 just above the plasmon, is looked for only where the plasmon lies under 5 eV.", "At 633 nm, by axis, ε is 3.8 + 13i along a, −5.0 + 24i along b and −7.3 + 20i along c. Depending on the polarisation, it reflects 43% along a, 61% along b and 62% along c, a contrast of 19 points.", "The absorption of a small sphere of it in water has no strong, clear peak between 0.5 and 5 eV, but rises to 54 μm² per μm³ by 5 eV. The sphere's plasmon needs ε₁ near −3.5 and a small ε₂.", "From 2.80 eV to 4.75 eV, ε₁ is negative for one polarisation and positive for another, and that is the widest of several such stretches. But to count as hyperbolic it has to be larger in size than ε₂ in both, and no such range is 0.05 eV wide. Within that stretch it comes nearest at 3.49 eV, where ε is 1.8 + 7.9i along a, −2.1 + 8.9i along b and 2.2 + 12i along c."]}, "run_times": {"this_property": ["r²SCAN single point with independent-particle optics (8 atoms, 480 k-points, 62 empty bands): 40 min on 4 vCPUs (AMD EPYC)."]}}